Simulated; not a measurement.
{"defect": "a vacancy of O", "place": "1.1 Å into the amorphous Al₂O₃ from interface 1, β-Ga₂O₃(-201) under amorphous Al₂O₃", "stack": "amorphous Al₂O₃ on β-Ga₂O₃(-201)", "series": ["the O vacancy in a stack of amorphous Al₂O₃ on β-Ga₂O₃(-201), by its depth at interface 1, β-Ga₂O₃(-201) under amorphous Al₂O₃"], "model": "The clean cell has 270 atoms and is 10.6 × 10.6 Å in the plane. It repeats 14 Å of β-Ga₂O₃ and 11 Å of amorphous Al₂O₃, with no vacuum. The periodic stack has 14 Å of β-Ga₂O₃(-201), at its own lattice, and 11 Å of amorphous Al₂O₃, with two abrupt interfaces and no hydrogen. The glass was melted and quenched between the crystal's faces, with springs to keep the crystal whole, on the learned potential NEP89, and then annealed on the learned potential PET-MAD, while a restraint kept the layers from polarising along the normal. This one was chosen from 8 that r²SCAN relaxed, by their energies, gaps, built-in fields and odd coordinations. r²SCAN aged it by keeping whichever of 350 local disturbances lowered it, and relaxed its atoms and its period. It keeps a mean in-plane tension of 4 GPa, the interfaces' own included. It is one model of many possible local structures. The Al₂O₃ has partly ordered, following the crystal, with its O in five planes, so it is no true glass, though its band edges are taken as the glass's.", "method": "Plane-wave PAW DFT in our DFT code, with waves that fade out about a cutoff of 510 eV and end at 561, the one k-point (¼, ¼, ¼) and 0.01 eV of Gaussian smearing. The meta-GGA r²SCAN and the screened hybrid HSE06 each relaxed all the atoms, at a fixed lattice. The learned potential PET-MAD, which knows no charge, relaxed 52 starts near this site and proposed 16 forms. Rough neutral single points, and then the relaxed states' orbitals, suggested which charges could be stable with the Fermi level between about 0.0 and 5.8 eV on HSE06's scale below. No charge past ±4 was tried, nor past ±2 in a cell that differs from the clean one only by an O atom or an added H. r²SCAN relaxed the likeliest forms, and some that were built by rule, with the charge +2, +1 or 0. In each charge that it held, it also relaxed any new form among the lowest two that another learned potential found from those forms and 32 or more distortions. That search had two rounds, whose starts and forms are counted together, repeats included. The second had more and other distortions, and handed up to twice as many forms to r²SCAN. HSE06 relaxed the lowest of them and further starts, with the charge +2, +1 or 0. Each charge's lowest state was then solved again, in every functional, with a free spin and a search for lower electronic states. A charge counts only if it stays at the defect. Its periodic images are removed by this study's own solution of Komsa and Pasquarello's model, with a Gaussian charge and a fitted dipole between layers of calculated permittivity, lined up at the far atoms. As a check, HSE06 relaxed each state again in a cell of twice the area, without that search. A layer's band edges are calculated apart, in the same functional on a k-mesh, and lined up by the potential at its inner atoms. They are the bulk material's, and lack a thin layer's confinement, though a monolayer's are those of the lone sheet. A crystal's have r²SCAN's shift from spin–orbit coupling, which nothing else has, and a glass's lie in the tails of its bands. No energy has vibrations or temperature.", "known_errors": "Against 10 measured levels of dangling bonds at Si and SiC under SiO₂, HSE06 was 0.58 eV off on average (28% of the gap). That failed our check, as it did no better between like cases than predicting no change. On Si its +1/0 levels were on average 0.31 eV too low (28%), and its 0/−1 levels 0.13 eV too high (12%). On SiC those of a C adatom over a second-layer C, which may not be the measured centre, were 2.01 eV too high (62%). Against 46 measured levels of main-group defects in bulk crystals, placed in the middle of such stacks' channels, HSE06 gave a value for 43, and was 0.13 eV off on average (7% of the gap). That missed our marks, but beat predicting no change between like cases. Against 24 measured levels of transition metals placed likewise, HSE06 was 0.18 eV off on average (13% of the gap). That passed our check. Against 9 measured levels in insulators, which are less surely assigned, HSE06 gave a value for 7, and was 0.54 eV off on average (8% of the insulator's calculated gap), mostly too low. That missed our marks, but beat predicting no change between like cases. Against 36 measured valence offsets at insulators, HSE06 was 0.73 eV off on average (36% of their size), mostly too low. That missed our marks, but beat predicting no change between like cases. HSE06's isotropic hyperfine couplings were a median of 22% from 9 measured ones. That missed our marks, but beat predicting no change between like cases. This stack's HSE06 barrier for holes from β-Ga₂O₃ into amorphous Al₂O₃, as a mean over its interfaces, is 0.77 eV (14% of the latter layer's calculated gap) under the median of 3 laboratories' measurements, which span 0.8 eV. A 4×4 k-mesh moved r²SCAN's formation energies of seven defects by up to 0.03 eV (about 1%) in a stack on Si that is 12 Å wide, and a Si vacancy's by 0.18 eV (about 5%) in one of 11 Å. The search for forms had one round unless the method says two, and it can miss a lower one, above all in a glass. After one round, a harder search put some charge over 0.1 eV lower in r²SCAN in 18 of 70 random defects, by 0.55 eV on average (19% of those formation energies) and up to 1.3. After two, a third round did so in 8 of 50 others, by 0.47 eV on average (23% of those formation energies) and up to 1.0. A state with fewer than two unpaired electrons had our DFT code's light search for lower electronic states, and its standard one lowered none of 180 such states. In 139 defects, VASP's r²SCAN levels on the same structures differed by 0.02 eV on average (0.8% of the first layer's HSE06 gap).", "notes": ["A cell of twice the area moves HSE06's energy of charge +2 by -0.18 eV, so the values aren't converged to better than that.", "No vacancy was annealed. An ionic glass can close up around an ionised one, so charge +2 may reach lower forms, which would raise its levels. In two bulk cells of amorphous IGZO, anneals gained 0.5 to 0.9 eV, though much of that may have been the glass's own ageing.", "The defect may have further levels in its own layer's wider gap, since a charge whose orbital lies in the bands of β-Ga₂O₃ can't be kept on it here.", "In HSE06 the valence band of amorphous Al₂O₃ reaches into the gap of β-Ga₂O₃, to 0.68 eV, so a level or a Fermi level under that lies in that band."], "conventions": "Edges, levels and orbitals count from each functional's own valence edge of β-Ga₂O₃, where that layer comes nearest to the defect. A formation energy has the Fermi level there, and exchanges atoms with O₂ molecules. Atoms keep their numbers in the clean stack. The near atoms' places count from the defect's centre, with z across the layers. Each is at its periodic image nearest that, so a bond may cross the cell's edge. An IAO charge is an atom's charge in our DFT code's intrinsic atomic orbitals. A distortion includes any shift of whole layers against each other, which so small a cell can exaggerate.", "the_site_in_the_clean_stack_in_HSE06": {"atoms": [{"atom": "O253", "bonds_angstrom": ["Al 1.790", "Al 1.812", "Al 1.951"], "bond_angles_degrees": [118.3, 119.9, 121.8], "iao_charge": -0.88}], "distances_between_its_neighbours_angstrom": [3.09, 3.24, 3.29]}, "band_edges_eV": {"HSE06": {"β-Ga₂O₃": {"valence": 0.0, "conduction": 4.19}, "amorphous Al₂O₃": {"valence": 0.68, "conduction": 6.12}}, "HISS": {"β-Ga₂O₃": {"valence": 0.0, "conduction": 5.35}, "amorphous Al₂O₃": {"valence": 0.74, "conduction": 7.25}}, "TASK": {"β-Ga₂O₃": {"valence": 0.0, "conduction": 4.22}, "amorphous Al₂O₃": {"valence": 0.73, "conduction": 6.85}}, "r²SCAN": {"β-Ga₂O₃": {"valence": 0.0, "conduction": 3.02}, "amorphous Al₂O₃": {"valence": 0.67, "conduction": 5.04}}, "G₀W₀ from HSE06, in the bulk crystal, on HSE06's scale, with no like correction to the defect's levels": {"known_error": "G₀W₀'s edges aren't shown to be better than the hybrids'. It has no vertex terms or vibrations, its gap of Si is 1.41 eV, or 26% over the 1.12 measured at room temperature, and a start from r²SCAN made seven crystals' gaps 6 to 15% narrower.", "β-Ga₂O₃": {"valence": -1.09, "conduction": 4.38}}}, "lowest held charges as the Fermi level rises through the gap of β-Ga₂O₃": {"HSE06": ["+2", "0"], "HISS": ["+2", "0"], "TASK": ["+2", "0"], "r²SCAN": ["+2", "0"]}, "charge_transition_levels": [{"charges": "+2/+1", "eV": {"HSE06": 3.82, "HISS": 4.53, "TASK": 3.33, "r²SCAN": 2.87}, "against β-Ga₂O₃": {"in the gap": ["HSE06", "HISS", "TASK", "r²SCAN"]}, "in_HSE06": {"both_charges_can_be_the_lowest": false, "mass_weighted_distortion_angstrom_root_u": 6.4, "note": "The two charges differ in their bonds, so the distortion and any relaxation energy include that rebonding, which may have a barrier.", "from the edges of β-Ga₂O₃, eV": {"over_valence": 3.82, "under_conduction": 0.38}, "from the edges of amorphous Al₂O₃, eV": {"over_valence": 3.14, "under_conduction": 2.3}, "at the fixed atoms of charge +1": {"vertical_level_eV": 1.59, "relaxation_energy_eV": 2.22}, "eV in a cell of twice the area": 3.9}}, {"charges": "+2/0", "eV": {"HSE06": 3.57, "HISS": 4.33, "TASK": 3.05, "r²SCAN": 2.7}, "against β-Ga₂O₃": {"in the gap": ["HSE06", "HISS", "TASK", "r²SCAN"]}, "in_HSE06": {"both_charges_can_be_the_lowest": true, "mass_weighted_distortion_angstrom_root_u": 9.6, "note": "The two charges differ in their bonds, so the distortion and any relaxation energy include that rebonding, which may have a barrier.", "from the edges of β-Ga₂O₃, eV": {"over_valence": 3.57, "under_conduction": 0.63}, "from the edges of amorphous Al₂O₃, eV": {"over_valence": 2.89, "under_conduction": 2.55}, "eV in a cell of twice the area": 3.66}}, {"charges": "+1/0", "eV": {"HSE06": 3.32, "HISS": 4.12, "TASK": 2.77, "r²SCAN": 2.52}, "against β-Ga₂O₃": {"in the gap": ["HSE06", "HISS", "TASK", "r²SCAN"]}, "in_HSE06": {"both_charges_can_be_the_lowest": false, "mass_weighted_distortion_angstrom_root_u": 5.0, "note": "The two charges differ in their bonds, so the distortion and any relaxation energy include that rebonding, which may have a barrier.", "from the edges of β-Ga₂O₃, eV": {"over_valence": 3.32, "under_conduction": 0.88}, "from the edges of amorphous Al₂O₃, eV": {"over_valence": 2.64, "under_conduction": 2.8}, "at the fixed atoms of charge +1": {"vertical_level_eV": 4.79, "relaxation_energy_eV": 1.47}, "at the fixed atoms of charge 0": {"vertical_level_eV": 1.69, "relaxation_energy_eV": 1.62}, "eV in a cell of twice the area": 3.42}}], "U = E(q+1) + E(q−1) − 2E(q), in eV, by q": {"+1": {"HSE06": -0.5, "HISS": -0.41, "TASK": -0.56, "r²SCAN": -0.35}}, "charge_states": [{"charge": "+2", "formation_energy_eV": {"HSE06": -0.59, "HISS": -1.62, "r²SCAN": 1.48}, "in_HSE06": {"net_spin_moment_mu_B": 0, "atoms": [{"atom": "Al161", "bonds_angstrom": {"O221": 1.735, "O125": 1.75, "O256": 1.785, "O136": 2.0}, "bond_angles_degrees": [87.0, 95.9, 105.4, 110.5, 127.8, 131.5], "iao_charge": 1.33, "iao_charge_in_the_clean_stack": 1.34}, {"atom": "Al153", "bonds_angstrom": {"O255": 1.762, "O201": 1.804, "O121": 1.816, "O211": 1.877}, "bond_angles_degrees": [93.5, 102.1, 102.7, 108.8, 111.3, 136.4], "iao_charge": 1.34, "iao_charge_in_the_clean_stack": 1.34}, {"atom": "Al181", "bonds_angstrom": {"O210": 1.821, "O240": 1.826, "O250": 1.839, "O211": 1.86}, "bond_angles_degrees": [85.6, 89.3, 100.3, 104.8, 125.4, 139.7], "iao_charge": 1.35, "iao_charge_in_the_clean_stack": 1.28}, {"atom": "Al152", "bonds_angstrom": {"O255": 1.813, "O261": 1.813, "O266": 1.827, "O217": 1.906, "O233": 2.037}, "iao_charge": 1.31, "iao_charge_in_the_clean_stack": 1.26}, {"atom": "O211", "bonds_angstrom": {"Al181": 1.86, "Al153": 1.877, "Al162": 2.033}, "bond_angles_degrees": [108.6, 120.3, 131.0], "iao_charge": -0.86, "iao_charge_in_the_clean_stack": -0.87}], "distances_across_the_defect_angstrom": {"Al153–Al181": 3.4, "Al161–Al153": 3.91, "Al161–Al181": 4.2}, "new_bonds_angstrom": {"O136–Al161": 2.0, "Al153–O211": 1.88}, "broken_bonds_angstrom": {"Al152–O211": 2.93}, "largest_move_of_a_host_atom_angstrom": {"within 5 Å": 1.31, "beyond": 0.15}, "included_correction_for_periodic_images_eV": 0.32, "near_atoms_angstrom": {"O211": [-0.53, -0.65, 1.11], "Al153": [-1.72, -0.62, -0.34], "Al181": [1.29, -1.04, 1.19], "O144": [1.07, -1.29, -2.05], "Al161": [0.56, 2.5, -0.94], "O121": [-1.59, -0.6, -2.15], "O125": [0.52, 1.48, -2.37], "O221": [-0.63, 2.81, 0.28], "O240": [2.78, -0.97, 0.13], "O250": [2.04, 0.37, 2.1], "O201": [-2.91, 0.64, 0.17], "O233": [0.42, -2.96, 0.14], "O256": [2.1, 2.28, -0.06], "Al165": [-2.19, 2.19, 0.86], "O255": [-2.33, -2.24, -0.02], "Al162": [-1.57, -0.29, 2.82], "O231": [-1.74, 1.53, 2.4], "O210": [2.03, -2.44, 2.1], "Al152": [-1.38, -3.45, 0.95], "O136": [0.04, 4.01, -2.14], "O261": [-0.23, -4.07, 2.21], "O217": [-2.97, -3.81, 1.95], "O266": [-1.63, -5.09, 0.19]}}, "change of HSE06's formation energy in a cell of twice the area, eV": -0.18, "higher_forms_without_the_electronic_search": {"r²SCAN": [{"eV_higher": 0.28, "net_spin_moment_mu_B": 0, "new_bonds_angstrom": {"O132–Al153": 1.96, "O136–Al161": 2.04}}]}}, {"charge": "+1", "formation_energy_eV": {"HSE06": 3.23, "HISS": 2.91, "r²SCAN": 4.35}, "in_HSE06": {"net_spin_moment_mu_B": 1, "atoms": [{"atom": "Al161", "bonds_angstrom": {"O256": 1.775, "O221": 1.776, "O125": 1.783}, "bond_angles_degrees": [106.6, 111.1, 118.5], "iao_charge": 1.09, "iao_charge_in_the_clean_stack": 1.34}, {"atom": "Al153", "bonds_angstrom": {"O255": 1.787, "O201": 1.813, "O121": 1.858, "O211": 1.978}, "bond_angles_degrees": [86.1, 99.9, 102.7, 106.9, 107.7, 146.1], "iao_charge": 1.22, "iao_charge_in_the_clean_stack": 1.34}, {"atom": "Al181", "bonds_angstrom": {"O210": 1.828, "O240": 1.863, "O250": 1.878, "O211": 1.884, "O233": 2.172}, "iao_charge": 1.27, "iao_charge_in_the_clean_stack": 1.28}, {"atom": "Al152", "bonds_angstrom": {"O261": 1.796, "O255": 1.81, "O266": 1.859, "O217": 1.912, "O233": 2.132}, "iao_charge": 1.3, "iao_charge_in_the_clean_stack": 1.26}, {"atom": "O211", "bonds_angstrom": {"Al181": 1.884, "Al162": 1.889, "Al153": 1.978}, "bond_angles_degrees": [111.7, 117.3, 127.7], "iao_charge": -0.85, "iao_charge_in_the_clean_stack": -0.87}, {"atom": "Al193", "bonds_angstrom": {"O246": 1.861, "O264": 1.876, "O221": 1.894, "O232": 1.926, "O266": 2.03}, "iao_charge": 1.3, "iao_charge_in_the_clean_stack": 1.28}, {"atom": "O261", "bonds_angstrom": {"Al152": 1.796, "Al175": 1.813, "Al179": 2.113}, "bond_angles_degrees": [101.9, 108.4, 136.6], "iao_charge": -0.87, "iao_charge_in_the_clean_stack": -0.85}], "distances_across_the_defect_angstrom": {"Al161–Al153": 3.2, "Al153–Al181": 3.3, "Al161–Al181": 3.37}, "new_bonds_angstrom": {"Al153–O211": 1.98}, "broken_bonds_angstrom": {"Al152–O211": 2.63, "Al193–O261": 2.5}, "largest_move_of_a_host_atom_angstrom": {"within 5 Å": 0.96, "beyond": 0.12}, "hirshfeld_spins": {"Al161": 0.36, "Al153": 0.16, "O211": 0.08, "Al181": 0.07}, "hyperfine_couplings_MHz": [{"atom": "Al161", "isotope": "Al-27", "isotropic": 521.1, "principal_values": [490.1, 491.1, 582.1]}, {"atom": "Al153", "isotope": "Al-27", "isotropic": 106.8, "principal_values": [96.9, 97.7, 125.8]}, {"atom": "O211", "isotope": "O-17", "isotropic": -81.1, "principal_values": [-105.4, -69.0, -68.9]}, {"atom": "O221", "isotope": "O-17", "isotropic": -44.8, "principal_values": [-58.6, -38.2, -37.6]}], "localised_orbitals": [{"eV": 2.29, "spin": "up", "filling": 1.0, "share_on_the_near_atoms": 0.92, "largest_shares": {"Al161": 0.36, "Al153": 0.14, "O211": 0.11, "O221": 0.06}}, {"eV": 4.59, "spin": "down", "filling": 0.0, "share_on_the_near_atoms": 0.6, "largest_shares": {"Al161": 0.19, "Al153": 0.1, "O211": 0.06, "Al181": 0.04}}], "included_correction_for_periodic_images_eV": 0.09, "near_atoms_angstrom": {"O211": [-0.62, -0.91, 1.34], "Al153": [-1.64, -0.62, -0.33], "Al161": [0.59, 1.67, -0.55], "Al181": [1.25, -1.16, 1.18], "O144": [1.12, -1.26, -2.1], "O121": [-1.59, -0.6, -2.19], "O221": [-0.57, 2.76, 0.24], "O125": [0.57, 1.54, -2.32], "O250": [1.99, 0.3, 2.1], "O201": [-2.89, 0.6, 0.17], "O233": [0.51, -2.91, 0.13], "O240": [2.79, -1.0, 0.15], "O256": [2.2, 2.13, 0.04], "Al165": [-2.16, 2.15, 0.81], "O255": [-2.32, -2.25, -0.06], "O231": [-1.7, 1.49, 2.36], "Al162": [-1.58, -0.34, 2.86], "Al152": [-1.38, -3.4, 0.97], "O210": [2.09, -2.49, 2.1], "O246": [0.75, 3.32, 2.63], "Al193": [-0.13, 4.27, 1.29], "Al179": [1.58, -4.09, 1.12], "O261": [-0.22, -3.99, 2.21], "O264": [1.38, 4.88, 0.37], "O232": [-1.79, 4.23, 2.28], "Al175": [-0.75, -3.37, 3.83], "O217": [-2.97, -3.82, 1.94], "O266": [-1.61, -5.07, 0.18]}}, "change of HSE06's formation energy in a cell of twice the area, eV": -0.1, "higher_forms_without_the_electronic_search": {"r²SCAN": [{"eV_higher": 0.38, "net_spin_moment_mu_B": 1, "new_bonds_angstrom": {"O132–Al153": 2.0}}]}}, {"charge": "0", "formation_energy_eV": {"HSE06": 6.54, "HISS": 7.03, "r²SCAN": 6.87}, "in_HSE06": {"net_spin_moment_mu_B": 0, "atoms": [{"atom": "Al161", "bonds_angstrom": {"O221": 1.81, "O256": 1.834, "O125": 1.852}, "bond_angles_degrees": [101.5, 104.2, 114.7], "iao_charge": 0.93, "iao_charge_in_the_clean_stack": 1.34}, {"atom": "Al153", "bonds_angstrom": {"O121": 1.829, "O255": 1.83, "O201": 1.837}, "bond_angles_degrees": [98.8, 101.6, 114.2], "iao_charge": 0.98, "iao_charge_in_the_clean_stack": 1.34}, {"atom": "Al181", "bonds_angstrom": {"O210": 1.841, "O211": 1.869, "O250": 1.894, "O240": 1.919, "O233": 2.094}, "iao_charge": 1.23, "iao_charge_in_the_clean_stack": 1.28}], "distances_across_the_defect_angstrom": {"Al161–Al153": 2.87, "Al161–Al181": 3.32, "Al153–Al181": 3.42}, "largest_move_of_a_host_atom_angstrom": {"within 5 Å": 0.21, "beyond": 0.06}, "localised_orbitals": [{"eV": 2.33, "spin": "both", "filling": 1.0, "share_on_the_near_atoms": 0.92, "largest_shares": {"Al161": 0.28, "Al153": 0.26, "O211": 0.06, "Al181": 0.06}}], "included_correction_for_periodic_images_eV": 0.0, "near_atoms_angstrom": {"Al161": [0.49, 1.54, -0.47], "Al153": [-1.61, -0.41, -0.53], "Al181": [1.2, -1.23, 1.23], "O211": [-0.55, -1.46, 1.84], "O144": [1.14, -1.26, -2.18], "O125": [0.57, 1.54, -2.32], "O250": [1.95, 0.26, 2.13], "O221": [-0.54, 2.85, 0.25], "O121": [-1.64, -0.58, -2.36], "O233": [0.58, -2.9, 0.13], "O240": [2.79, -1.0, 0.17], "O256": [2.17, 2.06, 0.05], "O201": [-2.94, 0.67, 0.14], "O255": [-2.23, -2.08, -0.09], "O231": [-1.62, 1.4, 2.3], "Al165": [-2.11, 2.18, 0.81], "Al162": [-1.56, -0.44, 2.97], "O210": [2.15, -2.54, 2.1]}}, "change of HSE06's formation energy in a cell of twice the area, eV": 0.01}], "to_add_to_HSE06's_formation_energies_eV": {"with O from amorphous Al₂O₃ that is in equilibrium with the element Al": -5.0}, "agreement_of_the_functionals": {"formation_energies_of_one_sign": "2 of 3"}, "run_times": ["r²SCAN relaxation in our DFT code, 14 runs (269 to 270 atoms): 55 to 295 s each on 16 vCPUs (AMD EPYC, Intel Xeon, Intel Xeon 6975P-C).", "search of the defect's forms with the learned potential PET-MAD, 2 runs (269 atoms): 218 to 317 s each on 16 vCPUs (AMD EPYC, Intel Xeon).", "r²SCAN single point with a search for lower states in our DFT code, 4 runs (269 to 270 atoms): 108 to 523 s each on 16 vCPUs (AMD EPYC, Intel Xeon).", "r²SCAN rough single points on the proposed forms in our DFT code, 4 runs (269 atoms): 86 to 232 s each on 16 vCPUs (AMD EPYC, Intel Xeon 6975P-C, Intel Xeon Platinum 8375C).", "relaxations with a learned potential, and not DFT, 6 runs (269 atoms): 10 to 22 s each on one shared H100.", "HSE06 relaxation in our DFT code, 4 runs (269 to 270 atoms): 278 to 616 s each on 16 vCPUs (AMD EPYC, Intel Xeon, Intel Xeon 6975P-C).", "HSE06 single point with a search for lower states in our DFT code, 7 runs (269 to 270 atoms): 558 to 1,791 s each on 32 vCPUs (AMD EPYC, AMD EPYC 9755, Intel Xeon).", "HISS single point with a search for lower states in our DFT code, 4 runs (269 to 270 atoms): 734 to 2,542 s each on 32 vCPUs (AMD EPYC, AMD EPYC 9755, Intel Xeon).", "TASK single point with a search for lower states in our DFT code, 4 runs (269 to 270 atoms): 107 to 372 s each on 16 vCPUs (AMD EPYC, AMD EPYC 9755).", "HSE06 relaxation in our DFT code, 4 runs (539 to 540 atoms): 25 to 66 s each on one H100."]}